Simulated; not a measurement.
{"title": "On LaCl₃(10-10), one La atom takes 1 CO", "sort": "ligand addition", "process": "A model of a step in thermal atomic layer etching. Materials and reagents are varied systematically, so this pair needn't be a known or workable etch.", "surface": "LaCl₃(10-10). The reacting atom is one of the top La atoms, chosen for its low coordination. It starts with 8 Cl as neighbours, of which no Cl is terminal.", "notation": "Each energy is that of its equation's right side less the left, so it's negative where energy is released. What isn't in square brackets is a gas.", "series": [{"series": "On chlorides, heavier halides and chlorinated surfaces, a metal atom takes 1 CO", "what_changes": "the surface", "here": "LaCl₃(10-10)"}, {"series": "On LaCl₃(10-10), one La atom takes 1 of a neutral base", "what_changes": "the ligand", "here": "CO"}, {"series": "On LaCl₃(10-10), one La atom takes one CO after another", "what_changes": "their number", "here": 1}], "method": {"slab": "The slab was cut from the crystal, at r²SCAN+rVV10's lattice, as a stoichiometric and nonpolar one whose ending the learned potential PET-MAD chose. Both its sides were relaxed in r²SCAN+rVV10 before its lowest atoms were held. For this record DFT relaxed all but the 24 held atoms of the slab's 96 (La₂₄Cl₇₂), in a periodic cell of 14.92 by 15.09 Å at 60° (1.96 nm²) that is 32.5 Å high.", "dft": "Plane-wave PAW DFT in our DFT code, with a cutoff of 570 eV (around which the plane waves fade out), the Γ point alone, Gaussian smearing of 0.02 eV and a dipole correction. Each gas is one molecule in a box, at the same cutoff. Structures were converged on r²SCAN+rVV10's own forces, to 0.03 eV/Å unless a doubt says otherwise, by our optimiser, in which a learned potential only chooses the next point. Each energy is then a single point with a search for lower electronic states, magnetic ones included. The values in HSE06-D3(BJ), rev-vdW-DF2, RPBE and ωB97M-V are such single points on r²SCAN+rVV10's structures, and not those methods' own minima or saddles. RPBE has no dispersion term, so can put a state that dispersion binds, as it does a large adsorbed molecule, far too high.", "search": "Each changed surface was searched with the potential PET-MAD-S 1.6, learned from r²SCAN without spin, with D3(BJ) added, in 144 to 480 relaxations from random starts, short hot dynamics, ligands placed anew and hops of anions. Only forms in which every ligand is whole and bonded to the reacting atom, and no other metal atom has moved by over 1.6 Å, were counted. Those counts include a deeper search, from new starts and with more moves of anions, for the surface without its La atom and 3 Cl. The vacancy was also searched without the limit on moves, which gained 0.1 eV at most. Molecules' shapes and spins were searched with the learned potential OrbMol-v2. DFT relaxed the lowest one or few of each, and its own lowest is given. A lower form may exist.", "crystal": "The bulk crystal is LaCl₃ in the space group P6_3/m, relaxed in r²SCAN+rVV10, with a 4×4×5 mesh of k-points."}, "known_errors": ["This sort of step hasn't been checked against measurements on surfaces.", "A search with twice the effort and another seed led DFT to a form of one of the changed surfaces over 0.1 eV lower in 11 of 46 repeated cases (by up to 1.33 eV). Those repeats were made without any deeper search. On halides, slabs with 1.5 to 2.1 times the atoms changed 12 cases' energies by 0.076 eV on average (2.1% of their mean size), and by at most 0.22. VASP, on the same structures and where it found the same total moments, changed 26 cases' energies by 0.035 eV on average (1.3% of their mean size), and by at most 0.18. A finer k-mesh changed 24 cases' energies by 0.007 eV on average (0.2% of their mean size), and by at most 0.08.", "With two or more ligands on the atom, one search alone can miss a far lower form. ", "Molecules and crystals passed our check of the changes between like cases, against measured or tabulated enthalpies, which include the vibrations that these energies lack. r²SCAN+rVV10's mean errors, with their shares of the enthalpies' mean size, were 0.17 eV (5%) for 19 sublimations of halides, 0.10 eV (9%) for 13 gaseous dimers and adducts, 0.31 eV (33%) for 9 gas reactions that each exchange two to four F for Cl (half of it from InF₃ alone) and 0.33 eV (35%) for 4 reactions that form gaseous acetylacetonates. In the first two groups its values mostly lie above the enthalpies. On r²SCAN+rVV10's structures the four shares were 4, 8, 50 and 52% in HSE06-D3(BJ); 11, 10, 39 and 46% in rev-vdW-DF2; 43, 42, 41 and 53% in RPBE; 4, 5, 35 and 24% in ωB97M-V.", "Energies are electronic ones, extrapolated to no smearing, with no zero-point, thermal or entropy terms and no spin–orbit coupling. They hold for this slab and coverage, and the slab's size wasn't varied for this case.", "These are differences between minima. No barrier was calculated, nor any decomposition of the ligands, and each gas is the one written molecule, though some would condense or form larger ones."], "values": [{"quantity": "energy to take up the last ligand", "definition": "[the starting surface] + CO → [the surface with 1 CO on its La atom]", "eV": {"r²SCAN+rVV10": -0.51, "HSE06-D3(BJ)": -0.49, "rev-vdW-DF2": -0.47, "RPBE": -0.14, "ωB97M-V": -0.49}, "agreement": "The 4 methods with dispersion agree on the sign, and span 0.04 eV, or 8% of r²SCAN+rVV10's value. RPBE, without dispersion, has the same sign as r²SCAN+rVV10."}, {"quantity": "energy for the atom to leave with its ligands", "definition": "[the surface with 1 CO on its La atom] → [the surface without its La atom and 3 Cl] + LaCl₃(CO)", "eV": {"r²SCAN+rVV10": 4.93, "HSE06-D3(BJ)": 5.1, "rev-vdW-DF2": 4.48, "RPBE": 2.05, "ωB97M-V": 5.46}, "agreement": "The 4 methods with dispersion agree on the sign, and span 0.98 eV, or 20% of r²SCAN+rVV10's value. RPBE, without dispersion, has the same sign as r²SCAN+rVV10."}, {"quantity": "energy for the atom to leave as its plain halide", "definition": "[the starting surface] → [the surface without its La atom and 3 Cl] + LaCl₃", "eV": {"r²SCAN+rVV10": 4.93, "HSE06-D3(BJ)": 5.1, "rev-vdW-DF2": 4.51, "RPBE": 2.21, "ωB97M-V": 5.44}, "agreement": "The 4 methods with dispersion agree on the sign, and span 0.93 eV, or 19% of r²SCAN+rVV10's value. RPBE, without dispersion, has the same sign as r²SCAN+rVV10."}, {"quantity": "energy of the whole removal from this site", "definition": "[the starting surface] + CO → [the surface without its La atom and 3 Cl] + LaCl₃(CO)", "eV": {"r²SCAN+rVV10": 4.41, "HSE06-D3(BJ)": 4.61, "rev-vdW-DF2": 4.01, "RPBE": 1.91, "ωB97M-V": 4.96}, "agreement": "The 4 methods with dispersion agree on the sign, and span 0.95 eV, or 22% of r²SCAN+rVV10's value. RPBE, without dispersion, has the same sign as r²SCAN+rVV10."}, {"quantity": "energy of the whole removal from the bulk crystal", "definition": "[one La atom's share of the bulk crystal] + CO → LaCl₃(CO)", "eV": {"r²SCAN+rVV10": 2.98, "HSE06-D3(BJ)": 3.16, "rev-vdW-DF2": 2.69, "RPBE": 1.2, "ωB97M-V": 3.32}, "agreement": "The 4 methods with dispersion agree on the sign, and span 0.63 eV, or 21% of r²SCAN+rVV10's value. RPBE, without dispersion, has the same sign as r²SCAN+rVV10."}], "states": {"about": "All of these are r²SCAN+rVV10's, unless a key names another method. An atom's number is its place in the cell, and a bonded neighbour is any atom within about 1.3 times the sum of the covalent radii. A slab's gap and edges are those of the whole thin slab at its k-points, surface states and underside included, so they aren't the material's own. Where a molecule has no bound empty level, its LUMO is a state of its box. The dipole is the whole cell's, and is positive where its positive end is on top. Numbers differ from state to state. Positions are those of the reacting atom, its ligands and their bonded neighbours, or of the atoms around a vacancy, with the vacuum along +z.", "each": [{"state": "the starting surface", "formula": "La₂₄Cl₇₂", "bonded_neighbours_Å": {"La22": "8 Cl at 2.87 to 3.00"}, "bonds_that_tie_it_to_the_surface_Å": {"La22": [2.87, 2.87, 2.89, 2.93, 2.95, 2.95, 3.0, 3.0]}, "bader_charges_e": {"La22": 2.14}, "gap_eV": {"r²SCAN+rVV10": 4.34, "HSE06-D3(BJ)": 5.71}, "band_edges_from_the_vacuum_eV": {"r²SCAN+rVV10": {"highest_filled": -8.01, "lowest_empty": -3.68}, "HSE06-D3(BJ)": {"highest_filled": -8.57, "lowest_empty": -2.87}}, "dipole_e_Å": -0.01, "positions_Å": "La22 11.19 1.09 16.20; Cl56 10.42 -1.09 14.37; Cl57 13.23 -1.09 16.48; Cl65 12.98 1.09 13.88; Cl75 10.42 3.28 14.37; Cl76 13.23 3.28 16.48; Cl77 8.31 1.09 15.90; Cl85 10.32 -1.09 17.85; Cl89 10.31 3.28 17.85"}, {"state": "the surface with 1 CO on its La atom", "formula": "La₂₄COCl₇₂", "bonded_neighbours_Å": {"La22": "C97 2.83, 8 Cl at 2.90 to 3.03"}, "bonds_that_tie_it_to_the_surface_Å": {"La22": [2.9, 2.9, 2.91, 2.95, 2.98, 2.98, 3.03, 3.03]}, "ligands'_bonds_to_metal_atoms_Å": ["CO: C97–La22 2.83"], "rise_from_its_starting_place_Å": 0.06, "bader_charges_e": {"La22": 2.14, "C97": 1.17, "sum over the ligands": 0.01}, "gap_eV": {"r²SCAN+rVV10": 4.33, "HSE06-D3(BJ)": 5.64}, "band_edges_from_the_vacuum_eV": {"r²SCAN+rVV10": {"highest_filled": -7.9, "lowest_empty": -3.57}, "HSE06-D3(BJ)": {"highest_filled": -8.46, "lowest_empty": -2.82}}, "dipole_e_Å": 0.12, "positions_Å": "La22 11.20 1.09 16.26; Cl56 10.42 -1.10 14.39; Cl57 13.23 -1.14 16.48; Cl65 12.98 1.09 13.91; Cl75 10.42 3.28 14.39; Cl76 13.23 3.32 16.48; Cl77 8.31 1.09 15.92; Cl85 10.30 -1.15 17.87; Cl89 10.30 3.33 17.87; C97 12.56 1.04 18.74; O98 13.09 0.98 19.73"}, {"state": "CO", "formula": "CO", "bader_charges_e": {"C1": 1.21}}, {"state": "the surface without its La atom and 3 Cl", "formula": "La₂₃Cl₆₉", "other_starts_relaxed_by_dft_lie_higher_by_eV": [0.01, 0.19, 0.56], "bonded_neighbours_Å": {"Cl55": "La13 2.77, La14 2.88", "Cl73": "La21 2.77, La20 2.88", "Cl63": "La17 2.80, La16 2.80", "Cl85": "La20 2.76, La16 2.98", "Cl81": "La14 2.76, La17 2.98", "La14": "Cl81 2.76, Cl54 2.85, Cl55 2.88, Cl59 2.89, Cl82 2.90, Cl56 2.90, Cl76 2.94", "La20": "Cl85 2.76, Cl61 2.85, Cl73 2.88, Cl84 2.89, Cl68 2.89, Cl70 2.90, Cl69 2.93", "La16": "9 Cl at 2.80 to 3.09"}, "gap_eV": {"r²SCAN+rVV10": 4.16, "HSE06-D3(BJ)": 5.48}, "dipole_e_Å": 0.16, "positions_Å": "La14 18.58 9.74 15.98; La16 22.20 16.32 14.21; La20 18.58 18.67 15.98; Cl55 17.50 12.23 15.02; Cl63 20.38 14.20 14.05; Cl73 17.50 16.18 15.02; Cl81 20.50 11.62 16.61; Cl85 20.50 16.79 16.61"}, {"state": "LaCl₃(CO)", "formula": "LaCOCl₃", "bonded_neighbours_Å": {"La1": "Cl2 2.59, Cl4 2.59, Cl3 2.59, C5 2.79"}, "bader_charges_e": {"La1": 2.06, "Cl2": -0.69, "Cl3": -0.69, "Cl4": -0.69, "C5": 1.17}, "homo_lumo_gap_eV": {"r²SCAN+rVV10": 4.43, "HSE06-D3(BJ)": 5.57}, "positions_Å": "La1 8.52 8.47 10.11; Cl2 6.08 8.10 9.32; Cl3 9.96 6.38 10.60; Cl4 9.74 10.60 9.26; C5 9.03 7.66 7.50; O6 9.24 7.33 6.45"}, {"state": "LaCl₃", "formula": "LaCl₃", "bonded_neighbours_Å": {"La1": "Cl3 2.58, Cl4 2.58, Cl2 2.58"}, "bader_charges_e": {"La1": 2.07, "Cl4": -0.69}}]}, "run_times": ["r²SCAN+rVV10 relaxation in our DFT code, with the learned potential PET-MAD choosing the steps, 10 runs (92 to 98 atoms): 38 to 117 s each on 16 vCPUs (AMD EPYC).", "r²SCAN+rVV10 single point in our DFT code, with a search for lower electronic states, 10 runs (92 to 98 atoms): 76 to 136 s each on 16 vCPUs (AMD EPYC).", "search for low forms with the learned potential PET-MAD and D3(BJ), 5 runs (92 to 98 atoms): 737 to 2,035 s each on 16 vCPUs (AMD EPYC, Intel Xeon).", "search for low forms with the learned potential PET-MAD and D3(BJ) (96 atoms): 1,406 s on 32 vCPUs (AMD EPYC).", "rev-vdW-DF2 single point in our DFT code, with a search for lower electronic states, 4 runs (92 to 98 atoms): 58 to 112 s each on 16 vCPUs (AMD EPYC).", "RPBE single point in our DFT code, with a search for lower electronic states, 4 runs (92 to 98 atoms): 40 to 173 s each on 16 vCPUs (AMD EPYC, Intel Xeon).", "HSE06-D3(BJ) single point in our DFT code, with a search for lower electronic states, 3 runs (92 to 96 atoms): 18 to 22 s each on one H200.", "ωB97M-V single point in our DFT code, with a search for lower electronic states, 2 runs (96 to 98 atoms): 46 to 53 s each on one H100.", "HSE06-D3(BJ) single point in our DFT code, with a search for lower electronic states (98 atoms): 570 s on 16 vCPUs (Intel Xeon).", "a run of our DFT code that needed more memory (98 atoms): 1,351 s on 16 vCPUs (Intel Xeon).", "search for a molecule's low forms with the learned potential OrbMol-v2, 3 runs (3 to 6 atoms): 7 to 19 s each on 8 vCPUs (AMD EPYC).", "r²SCAN+rVV10 relaxation of a molecule in our DFT code, with the learned potential OrbMol-v2 choosing the steps, 3 runs (2 to 6 atoms): 11 to 31 s each on 16 vCPUs (AMD EPYC, Intel Xeon).", "r²SCAN+rVV10 single point of a molecule in our DFT code, with a search for lower electronic states, 3 runs (2 to 6 atoms): 36 to 136 s each on 8 vCPUs (AMD EPYC, Intel Xeon).", "rev-vdW-DF2 single point of a molecule in our DFT code, with a search for lower electronic states, 3 runs (2 to 6 atoms): 18 to 61 s each on 8 vCPUs (AMD EPYC).", "RPBE single point of a molecule in our DFT code, with a search for lower electronic states, 3 runs (2 to 6 atoms): 11 to 43 s each on 8 vCPUs (AMD EPYC).", "HSE06-D3(BJ) single point of a molecule in our DFT code, with a search for lower electronic states, 2 runs (2 to 4 atoms): 18 to 31 s each on 8 vCPUs (AMD EPYC).", "ωB97M-V single point of a molecule in our DFT code, with a search for lower electronic states, 2 runs (2 to 4 atoms): 78 to 92 s each on 8 vCPUs (AMD EPYC).", "ωB97M-V single point in our DFT code, with a search for lower electronic states, 2 runs (92 atoms): 45 to 48 s each on one H200.", "HSE06-D3(BJ) single point of a molecule in our DFT code, with a search for lower electronic states (6 atoms): 31 s on 16 vCPUs (AMD EPYC).", "ωB97M-V single point of a molecule in our DFT code, with a search for lower electronic states (6 atoms): 90 s on 16 vCPUs (AMD EPYC).", "r²SCAN+rVV10 single point of the bulk crystal in our DFT code, with a search for lower electronic states (8 atoms): 7 s on 16 vCPUs (AMD EPYC).", "rev-vdW-DF2 single point of the bulk crystal in our DFT code, with a search for lower electronic states (8 atoms): 5 s on 16 vCPUs (AMD EPYC).", "RPBE single point of the bulk crystal in our DFT code, with a search for lower electronic states (8 atoms): 5 s on 16 vCPUs (AMD EPYC).", "HSE06-D3(BJ) single point of the bulk crystal in our DFT code, with a search for lower electronic states (8 atoms): 97 s on 16 vCPUs (AMD EPYC).", "ωB97M-V single point of the bulk crystal in our DFT code, with a search for lower electronic states (8 atoms): 18 s on one H200."]}